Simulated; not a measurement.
{"formula": "PrHo3S6", "space_group": "P2_1/m", "property": "large polarons", "method": {"name": "r²SCAN, by Fröhlich's model and Feynman's solution of it, from the band masses, the Born charges and the vibrations at Γ", "program": "our DFT code", "known_error": "In our tests on six simple semiconductors and halides, the electrons' coupling lay within 20% of the value that follows from measurements in five (listed by Devreese, arXiv:cond-mat/0004497) and was half of it in CuCl (whose measured phonon we took from memory), and holes, edges of d or f bands and compounds of Pb, Bi or Po weren't tested; none of those tests used our PAW files with 4f in the core."}, "notes": ["With 4f held in the core, the band edges are those of the other electrons, and the real crystal may have a 4f level between them.", "Masses are in electron masses, at the polar phonons' energy from each band edge, and α is the Fröhlich coupling. The model leaves out short-range forces, which can trap a carrier whatever its α.", "The remaining notes are on the crystal's structure and ground state.", "Pr and Ho are calculated as trivalent, with their 4f electrons held in the core, so those moments and levels are left out. Their PAW files are pslibrary's, regenerated with an added f projector that was set by agreement with VASP.", "The gap in r²SCAN is typically 20 to 30% too narrow, by our tests."], "caution": "Some of these results are doubtful; see the notes after them.", "structure": {"cell": {"a": 11.043, "b": 3.979, "c": 11.321, "beta": 108.8}, "sites": [["Pr", "2e", 0.0497, 0.25, 0.1954], ["Ho", "2e", 0.1615, 0.25, 0.5871], ["Ho", "2e", 0.4421, 0.25, 0.3328], ["Ho", "2e", 0.6797, 0.25, 0.0019], ["S", "2e", 0.1195, 0.25, 0.9635], ["S", "2e", 0.3943, 0.25, 0.558], ["S", "2e", 0.4778, 0.25, 0.1115], ["S", "2e", 0.7332, 0.25, 0.7715], ["S", "2e", 0.8024, 0.25, 0.2514], ["S", "2e", 0.918, 0.25, 0.5928]], "relaxed_in": "r²SCAN", "starting_structure": "a calculated one from the Materials Project"}, "values": {"electron_frohlich_coupling": 1.54, "electron_polaron_binding_meV": 59, "electron_polaron_mass_m_e": 0.95, "hole_frohlich_coupling": 1.63, "hole_polaron_binding_meV": 62, "hole_polaron_mass_m_e": 1.0, "mean_longitudinal_polar_phonon_meV": 37}, "ground_state": {"method": "r²SCAN", "program": "our DFT code", "energy_above_hull_meV_per_atom": 0, "magnetic_order_without_4f_moments": "none"}, "notes_on_the_results": {"notes": ["ε∞ is 6.35 and ε₀ is 15.6, and 1/ε∞ − 1/ε₀, as a mean over directions, is 0.0930. The longitudinal polar modes that screen most lie between 35 and 43 meV.", "Electrons, at Γ: the conductivity mass is 0.69, and α uses ⟨√m⟩² = 0.75. Summed over the polar modes, α is 1.54, and with a mean phonon of 37 meV the length √(ħ/2mω) is 11.7 Å. The polaron is bound by 58.6 meV, and its mass is 0.95. With the band's anisotropy, the coupling is taken to add to the polaron's mass as α = 1.72 would in a round band. By direction and band, the masses run from about 0.40 to 1.4 or more, so one mass stands for them only roughly.", "Holes, at Γ: the conductivity mass is 0.67, and α uses ⟨√m⟩² = 0.84. Summed over the polar modes, α is 1.63, and with a mean phonon of 37 meV the length √(ħ/2mω) is 11.0 Å. The polaron is bound by 62.5 meV, and its mass is 1.0. With the band's anisotropy, the coupling is taken to add to the polaron's mass as α = 2.11 would in a round band. By direction and band, the masses run from about 0.29 to 2.0 or more, so one mass stands for them only roughly.", "With so narrow a calculated gap, ε∞ and a light band's mass can be far off, and the polarons' values with them."]}, "run_times": {"this_property": ["Our DFT code, r²SCAN DFPT Γ-point phonons, permittivity and Born charges with their ground state (20 atoms, 48 k-points, 336-point k-mesh for the field's response in a reduced basis): 14 min on 16 vCPUs (AMD EPYC).", "Our DFT code, r²SCAN single point with band energies (20 atoms, 20 k-points, bands at 105 k-points): 29 s on 16 vCPUs (Intel Xeon).", "Together these used 3.8 vCPU-hours."]}}